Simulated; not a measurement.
{"property": "formation energy and charge levels of a defect in a 2D semiconductor or insulator", "host": "monolayer SnS₂ (1T)", "formula": "SnS2", "defect": "As on a site of Sn beside a vacancy on a site of S", "symbol": "As_Sn–v_S", "series": ["Atoms on a site of Sn, beside a vacancy on a site of S, in monolayer SnS₂, with what is put in changing", "Monolayers with As on the site of a cation beside a vacancy on the site of an anion, with the host changing"], "method": "Plane-wave PAW DFT in our DFT code, on a free-standing monolayer that repeats only in its plane, with no symmetry and no vibrations. r²SCAN+rVV10 made 62 rough relaxations in a cell of 36 sites at one k-point, from different sites, remade bonds, random moves and net spins, and from the lowest neutral shapes among 120 relaxations in a learned potential. The search had no starts from the learned potential PET-MAD. In 3,051 other cases its starts gave a neutral form over 0.1 eV (4% of a typical gap) below the other first starts' in 1.0%, and such a form of another defect in 2.4%. That test covered only neutral states. r²SCAN+rVV10 relaxed the lowest few at each charge in the main cell of 108 sites at Γ, and HSE06, which has no dispersion here, relaxed the lowest few of those, and each charge's shape at the next. r²SCAN+rVV10 also tried HSE06's lowest. rev-vdW-DF2 relaxed only r²SCAN+rVV10's lowest, or failing that HSE06's. Each of these three functionals has its own lattice, which is held. Forces were brought under 0.025 eV/Å. The charges from −2 to +2 were tried. The screened hybrid is a single point on HSE06's structure. It is r²SCAN with a share of exact exchange that follows the sheet's calculated screening, from 13% at short range to 100% at long range. Spin–orbit coupling is only in the values that name it, which are single points with any moment along the normal. Each listed charge's lowest state in the main cell was tested by our DFT code's search for lower electronic states. A charged cell is corrected to a lone defect by our own form of the dielectric-slab correction (after Komsa and others, Phys. Rev. X 4, 031044), with r²SCAN+rVV10's static polarisabilities and the far atoms' potentials.", "lab_check_and_known_error": "This kind missed its lab check for levels, sites and ionisation energies, and passed it for the type of doping. The levels were measured by tunnelling in Mo and W dichalcogenides on substrates, while these sheets are free, and are themselves uncertain by 0.1 to 0.35 eV. With spin–orbit shifts added, HSE06's one-electron levels missed 21 measured depths by 0.30 eV on average (14% of the gap, against a mark of 10%), mostly by being shallower, and ordered 87% of clearly different pairs rightly. Its charge transition levels missed 12 by 0.29 eV (15%), the screened hybrid's by 0.27 (14%), and both ordered only 55% rightly. HSE06 had the measured type of doping in 24 of 26 cases, and the site, shape or spin in 10 of 14, some of them measured on thicker crystals, and two hosts' ionisation energies missed by 3% on average. Before doubtful measurements were set aside those were 25 of 29, 10 of 15 and, for three hosts, 6%. No formation energy was checked against a measurement. In r²SCAN+rVV10, and mostly in Mo and W dichalcogenides, a cell about twice as large moved formation energies and levels by 0.02 eV on average (under 1% of the mean energy or gap), though a shallow carrier's can move by 0.2. In that functional VASP repeated 49 formation energies to 0.02 eV on average (0.7% of their mean size), and 99 levels to under 0.01 eV (0.3% of the gap). In 59 cases from across this kind, a search with three times the starts found an HSE06 state that was over 0.1 eV lower (4% of a typical gap) at 10 of 195 charges, by up to 0.85 eV, though at none in a Mo or W dichalcogenide.", "definitions": "A defect counts as named while its guests stay near their sites and no other atom leaves its own by most of a bond. Other defects of the same atoms, such as swaps, weren't searched in full. Charge transition levels are thermodynamic, between the lowest shapes and spins found at each charge, and include the weakly screened energy of charging a sheet in vacuum. Of the band gaps, only the screened hybrid's and G₀W₀'s have that energy too, so a level just beyond another method's edge (a negative depth) can be inside a free sheet's gap. The screened hybrid's depths can be a few tenths of an eV too large, as its gap is mostly wider than G₀W₀'s and lacks spin–orbit coupling. A substrate or a dielectric would narrow the gap, and make donors and acceptors shallower. A carrier spreads over the cell if its mean weight on the outer half of the atoms is over 60% of that on all. A charge that is only such a carrier isn't counted, and a method that doesn't hold a charge has no value for its levels. A defect that is positive at mid-gap acts as a donor, and one that is negative as an acceptor, while a neutral one may still be a deep trap. There two charges are given where a level lies within 0.1 eV, and a neutral defect's spread carrier counts as given up. The screening length is 2π times the in-plane polarisability. One-electron levels are Kohn–Sham eigenvalues above that method's valence band, aligned by the far atoms with no charge correction. They're among the ten bands on either side of the last filled one, less those that spread over the cell. Without spin or spin–orbit coupling each holds two electrons. HSE06's solid reservoirs have r²SCAN+rVV10's cells, which are scaled to its own minimum unless they hold layers, chains or molecules. In a limit that is rich in one of the host's elements, the monolayer sets the other's, and no further compound is considered. A method in which the monolayer is unstable against its elements has no such limits. Heights count from the bent sheet, and nearest atoms are in Å from the defect's middle, with z along the normal. Moments are Hirshfeld's. A small v is a vacancy.", "notes": ["In HSE06 the level to the charge -2 lies well inside the conduction band, and isn't listed.", "In the screened hybrid the charge +2 isn't listed as stable, since it's the lowest only at Fermi levels where the perfect sheet itself traps carriers, or within 0.05 eV of those."], "host_values": {"lattice_constants_Å": {"HSE06": [3.66], "r²SCAN+rVV10": [3.655], "rev-vdW-DF2": [3.683]}, "bonds_in_HSE06_Å": {"Sn–S": [2.56]}, "band_gap_eV": {"HSE06": 2.52, "screened hybrid": 3.58, "r²SCAN+rVV10": 1.95, "rev-vdW-DF2": 1.48, "r²SCAN+rVV10 with spin–orbit coupling": 1.96, "G₀W₀ from r²SCAN, on HSE06's structure": 3.38}, "valence_band_from_the_vacuum_eV": {"HSE06": -7.44, "screened hybrid": -8.03, "r²SCAN+rVV10": -7.11, "rev-vdW-DF2": -6.95, "r²SCAN+rVV10 with spin–orbit coupling": -7.11}, "static_screening_length_in_r²SCAN+rVV10_Å": 46.2, "carriers_trapped_by_the_perfect_sheet": {"about": "In the same cells and methods, the sheet with no defect was searched for a pair of holes or of electrons that traps itself, from joined atoms and broken bonds, and in HSE06 for a single carrier, from a few distortions. A positive depth means that they are lower trapped than in the band, and a negative one that the state is metastable. No barrier to trapping was calculated, and none of this was checked against a measurement.", "states": [{"carriers": "two holes", "structure_in_HSE06": "Of the host's atoms, these have drawn together: S–S from 3.66 to 2.11 Å. Of the host's atoms, these have drawn apart: S–Sn from 2.56 to 3.73 Å and S–Sn from 2.56 to 3.74 Å. The sheet bends by 0.2 Å across the cell.", "transition": "(+2/0)", "above_the_valence_band_eV": {"HSE06": 0.08, "screened hybrid": 0.51, "r²SCAN+rVV10": -0.37}}]}, "formation_energy_eV_per_formula_unit": {"HSE06": -1.36, "r²SCAN+rVV10": -1.38, "rev-vdW-DF2": -1.11}}, "formation_energy_when_neutral_eV": {"from solid As (R-3m), α-Sn and α-S": {"HSE06": 2.8, "r²SCAN+rVV10": 3.06, "rev-vdW-DF2": 2.38}, "on the two limits": "They are lower bounds, since a guest's own compounds with the host's elements may form first, which can raise them by several eV.", "Sn-rich, with As from solid As (R-3m)": {"HSE06": 2.12, "r²SCAN+rVV10": 2.37, "rev-vdW-DF2": 1.83}, "S-rich, with As from solid As (R-3m)": {"HSE06": 1.44, "r²SCAN+rVV10": 1.68, "rev-vdW-DF2": 1.27}}, "energy_to_part_it_into_its_two_neutral_defects_eV": {"HSE06": 1.09, "r²SCAN+rVV10": 1.05, "rev-vdW-DF2": 0.85}, "charge_with_the_Fermi_level_at_mid_gap": {"HSE06": "+1", "screened hybrid": "+1", "r²SCAN+rVV10": "+1", "rev-vdW-DF2": "+1"}, "charges_stable_within_the_gap": {"HSE06": [1, 0, -1], "screened hybrid": [1, 0, -1]}, "charge_transition_levels": [{"transition": "(+2/+1)", "from_the_vacuum_eV": {"HSE06": -7.64, "screened hybrid": -7.69, "r²SCAN+rVV10": -7.6, "rev-vdW-DF2": -7.64, "r²SCAN+rVV10 with spin–orbit coupling": -7.6}, "above_the_valence_band_eV": {"HSE06": -0.2, "screened hybrid": 0.33, "r²SCAN+rVV10": -0.49, "rev-vdW-DF2": -0.69, "r²SCAN+rVV10 with spin–orbit coupling": -0.49}, "below_the_conduction_band_eV": {"HSE06": 2.72, "screened hybrid": 3.25, "r²SCAN+rVV10": 2.44, "rev-vdW-DF2": 2.18, "r²SCAN+rVV10 with spin–orbit coupling": 2.44}, "notes_on_the_results": {"caution": ["In HSE06 and the screened hybrid the perfect sheet's own level for trapped holes is deeper than this one or within 0.2 eV of it, so in this step the defect holds them little better, if at all."]}}, {"transition": "(+1/0)", "from_the_vacuum_eV": {"HSE06": -5.5, "screened hybrid": -5.61, "r²SCAN+rVV10": -5.64, "rev-vdW-DF2": -5.8, "r²SCAN+rVV10 with spin–orbit coupling": -5.63}, "above_the_valence_band_eV": {"HSE06": 1.95, "screened hybrid": 2.42, "r²SCAN+rVV10": 1.48, "rev-vdW-DF2": 1.15, "r²SCAN+rVV10 with spin–orbit coupling": 1.48}, "below_the_conduction_band_eV": {"HSE06": 0.58, "screened hybrid": 1.17, "r²SCAN+rVV10": 0.48, "rev-vdW-DF2": 0.34, "r²SCAN+rVV10 with spin–orbit coupling": 0.48}}, {"transition": "(0/-1)", "from_the_vacuum_eV": {"HSE06": -5.4, "screened hybrid": -5.43, "r²SCAN+rVV10": -5.37, "rev-vdW-DF2": -5.55, "r²SCAN+rVV10 with spin–orbit coupling": -5.36}, "above_the_valence_band_eV": {"HSE06": 2.04, "screened hybrid": 2.6, "r²SCAN+rVV10": 1.75, "rev-vdW-DF2": 1.4, "r²SCAN+rVV10 with spin–orbit coupling": 1.75}, "below_the_conduction_band_eV": {"HSE06": 0.49, "screened hybrid": 0.99, "r²SCAN+rVV10": 0.21, "rev-vdW-DF2": 0.09, "r²SCAN+rVV10 with spin–orbit coupling": 0.21}}], "agreement_of_the_methods": "HSE06, r²SCAN+rVV10 and rev-vdW-DF2 agree on the sign of the formation energy from the elements, and span 0.68 eV, or 22% of the largest. HSE06, screened hybrid, r²SCAN+rVV10 and rev-vdW-DF2 agree on its charge at mid-gap. From the vacuum, the 4 functionals' (+2/+1) levels span 0.09 eV, or 4% of HSE06's gap. From the vacuum, the 4 functionals' (+1/0) levels span 0.30 eV, or 12% of HSE06's gap. From the vacuum, the 4 functionals' (0/-1) levels span 0.18 eV, or 7% of HSE06's gap.", "states": [{"charge": 2, "method": "HSE06", "net_spin_μB": 1, "structure": "One As lies 0.26 Å sideways from a site of Sn, with 5 S at 2.24, 2.38 (×2) and 2.59 (×2) Å. A site of S is empty, and around it Sn–Sn is 4.10 Å, against 3.66 Å in the perfect sheet. The two sites are 2.57 Å apart.", "largest_moments_μB": ["S 0.21", "S 0.21", "As 0.18", "S 0.15", "S 0.15"], "Bader_charges_e": ["As +1.03"], "one_electron_levels_in_the_gap_eV": {"HSE06": ["0.25: up, filled, 78% on S, 18% on As, 5% on Sn", "1.30: down, empty, 75% on S, 19% on As, 6% on Sn"], "r²SCAN+rVV10 with spin–orbit coupling": ["0.14: filled", "0.70: empty", "1.79 (×2): empty"]}, "charge_correction_eV": 2.38, "nearest_atoms": ["As 0.00 -1.19 -0.01", "S 0.00 -2.92 -1.42", "S 1.73 -1.96 1.43", "S -1.73 -1.96 1.43", "S 1.75 0.09 -1.42", "S -1.75 0.09 -1.42", "Sn 2.05 2.33 -0.34", "Sn -2.05 2.33 -0.34", "Sn 1.88 -4.15 0.04", "Sn -1.88 -4.15 0.05", "S -1.82 4.23 1.29", "S 1.82 4.23 1.30", "S -3.59 1.23 1.34", "S 3.59 1.23 1.34", "S 0.00 3.21 -1.53", "Sn 3.67 -0.92 -0.03", "Sn -3.66 -0.92 -0.02"]}, {"charge": 1, "method": "HSE06", "net_spin_μB": 0, "structure": "One As lies 0.35 Å along the normal and 0.21 Å sideways from a site of Sn, with 3 S at 2.28 and 2.36 (×2) Å. From it, that site's other neighbours are 2 S at 2.91 Å. A site of S is empty, and around it Sn–Sn is 4.13 Å, against 3.66 Å in the perfect sheet. The two sites are 2.56 Å apart. The sheet bends by 0.3 Å across the cell.", "Bader_charges_e": ["As +0.96"], "one_electron_levels_in_the_gap_eV": {"HSE06": ["0.28: filled, 80% on S, 15% on As, 5% on Sn"], "r²SCAN+rVV10 with spin–orbit coupling": ["0.27 (×2): filled"]}, "charge_correction_eV": 0.6, "nearest_atoms": ["As 0.00 -1.16 0.33", "S 0.00 -2.86 -1.20", "S 1.82 -2.03 1.56", "S -1.82 -2.03 1.56", "S 1.87 0.08 -1.51", "S -1.87 0.08 -1.52", "Sn 2.07 2.27 -0.49", "Sn -2.07 2.27 -0.50", "S 1.80 4.17 1.17", "S -1.81 4.17 1.16", "Sn 1.87 -4.15 0.14", "Sn -1.87 -4.15 0.14", "S 3.60 1.24 1.30", "S -3.60 1.24 1.30", "Sn 3.65 -0.92 -0.05", "Sn -3.65 -0.92 -0.05", "S 0.00 3.19 -1.67"]}, {"charge": 0, "method": "HSE06", "net_spin_μB": 1, "structure": "One As lies 0.22 Å sideways from a site of Sn, with 3 S at 2.29, 2.42 and 2.44 Å. From it, that site's other neighbours are 2 S at 2.77 and 2.83 Å. A site of S is empty, and around it Sn–Sn is 3.92 Å, against 3.66 Å in the perfect sheet. The two sites are 2.56 Å apart. The sheet bends by 0.2 Å across the cell.", "largest_moments_μB": ["Sn 0.32", "S 0.17", "S 0.15", "S 0.13", "S 0.11"], "Bader_charges_e": ["As +0.96"], "one_electron_levels_in_the_gap_eV": {"HSE06": ["0.47: up, filled, 80% on S, 15% on As, 5% on Sn", "1.35: up, filled, 63% on S, 35% on Sn", "0.50: down, filled, 80% on S, 15% on As, 5% on Sn", "2.37: down, empty, 63% on S, 35% on Sn"], "r²SCAN+rVV10 with spin–orbit coupling": ["0.45 (×2): filled", "1.24: filled", "1.82: empty"]}, "nearest_atoms": ["As -0.10 -1.10 0.05", "S 0.06 -2.96 -1.28", "S -1.76 -2.09 1.51", "S -1.77 -0.14 -1.44", "Sn -1.76 2.11 -0.03", "S 1.93 0.05 -1.54", "S 2.02 -2.09 1.54", "Sn 2.14 2.25 -0.49", "Sn -3.62 -1.03 0.05", "Sn -1.78 -4.20 0.10", "S 1.94 4.14 1.24", "Sn 3.68 -1.00 -0.01", "S 3.68 1.20 1.29", "Sn 1.96 -4.13 0.16", "S -1.69 4.31 1.42", "S 0.12 3.22 -1.60", "S -3.63 1.05 1.51"], "next_states_found": [{"higher_by_eV": {"HSE06": 0.17}, "net_spin_μB": 1, "structure": "One As lies 0.34 Å along the normal and 0.21 Å sideways from a site of Sn, with 3 S at 2.29 and 2.37 (×2) Å. From it, that site's other neighbours are 2 S at 2.89 Å. A site of S is empty, and around it Sn–Sn is 4.11 Å, against 3.66 Å in the perfect sheet. The two sites are 2.56 Å apart. The sheet bends by 0.2 Å across the cell."}]}, {"charge": -1, "method": "HSE06", "net_spin_μB": 0, "structure": "One As lies 0.10 Å along the normal and 0.31 Å sideways from a site of Sn, with 3 S at 2.31 (×2) and 2.42 Å. From it, that site's other neighbours are 2 S at 2.86 and 2.97 Å. A site of S is empty, and around it Sn–Sn is 3.79 Å, against 3.66 Å in the perfect sheet. The two sites are 2.56 Å apart. The sheet bends by 0.2 Å across the cell.", "Bader_charges_e": ["As +0.95"], "one_electron_levels_in_the_gap_eV": {"HSE06": ["0.13 (×2): filled, 92% on S, 6% on Sn", "0.59: filled, 80% on S, 15% on As, 5% on Sn", "1.07: filled, 66% on S, 32% on Sn"], "r²SCAN+rVV10 with spin–orbit coupling": ["0.12 (×2): filled", "0.16 (×2): filled", "0.58 (×2): filled", "1.03 (×2): filled"]}, "charge_correction_eV": 0.59, "nearest_atoms": ["As -0.15 -1.09 -0.09", "Sn -1.52 2.01 0.37", "S 0.10 -3.03 -1.33", "S -1.79 -0.23 -1.48", "S -1.71 -2.10 1.47", "S 1.98 0.06 -1.60", "S 2.12 -2.10 1.54", "Sn 2.15 2.26 -0.54", "Sn -3.59 -1.04 0.05", "Sn -1.74 -4.21 0.07", "Sn 3.69 -1.00 -0.05", "S 3.70 1.20 1.24", "S 2.02 4.14 1.25", "Sn 2.00 -4.12 0.14", "S 0.20 3.29 -1.62", "S -1.60 4.45 1.56", "S -3.69 0.93 1.63"]}], "lowest_neutral_shapes_of_the_search": [{"method": "r²SCAN+rVV10, roughly, in the small cell", "above_the_lowest_eV": 0.0, "net_spin_μB": 1, "structure": "One As lies 0.14 Å sideways from a site of Sn, with 3 S at 2.31 and 2.50 (×2) Å. From it, that site's other neighbours are 2 S at 2.72 Å. A site of S is empty, and around it Sn–Sn is 3.83 Å, against 3.66 Å in the perfect sheet. The two sites are 2.57 Å apart."}, {"method": "r²SCAN+rVV10, roughly, in the small cell", "above_the_lowest_eV": 1.06, "net_spin_μB": 1, "structure": "One As lies 1.25 Å along the normal and 0.42 Å sideways from a site of Sn, with 3 S at 2.27 (×2) and 2.40 Å. From it, that site's other neighbours are 2 S at 3.76 and 3.82 Å. A site of S is empty, and around it Sn–Sn is 3.78 Å, against 3.66 Å in the perfect sheet. The two sites are 2.57 Å apart."}], "run_times": ["r²SCAN+rVV10 single point in our DFT code (36 atoms): 12 s on 4 vCPUs (AMD EPYC).", "r²SCAN+rVV10 rough relaxations of the search, up to eight in turn, in our DFT code, 14 runs (35 atoms): 22 to 1,126 s each on 4 vCPUs (AMD EPYC 9755).", "relaxations with a learned potential, and not DFT (35 atoms): 6 s on one shared H100.", "r²SCAN+rVV10 single point in our DFT code, 7 runs (107 to 108 atoms): 27 to 161 s each on 16 vCPUs (AMD EPYC, AMD EPYC 9755, Intel Xeon Platinum 8488C).", "r²SCAN+rVV10 relaxation in our DFT code, 7 runs (107 atoms): 123 to 257 s each on 16 vCPUs (AMD EPYC 9755, Intel Xeon 6975P-C).", "HSE06 single point in our DFT code (108 atoms): 14 s on one H100.", "HSE06 relaxation in our DFT code, 14 runs (107 atoms): 11 to 29 s each on one H100.", "HSE06 search for a lower electronic state in our DFT code, 5 runs (107 atoms): 27 to 41 s each on one H100.", "r²SCAN+rVV10 search for a lower electronic state in our DFT code, 6 runs (107 atoms): 182 to 280 s each on 16 vCPUs (AMD EPYC 9755).", "screened hybrid single point in our DFT code (108 atoms): 26 s on one H200.", "screened hybrid single point with a search for a lower electronic state in our DFT code, 5 runs (107 atoms): 32 to 82 s each on one H100.", "rev-vdW-DF2 single point in our DFT code (108 atoms): 23 s on 16 vCPUs (AMD EPYC).", "rev-vdW-DF2 relaxation with a search for a lower electronic state in our DFT code, 5 runs (107 atoms): 102 to 314 s each on 16 vCPUs (AMD EPYC 9755, Intel Xeon 6975P-C).", "r²SCAN+rVV10 spin–orbit single point in our DFT code (108 atoms): 13 s on one H200.", "r²SCAN+rVV10 spin–orbit single point with a search for a lower electronic state in our DFT code, 5 runs (107 atoms): 11 to 39 s each on one H100."]}